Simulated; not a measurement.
{"formula": "BaAsSe2", "space_group": "C2", "property": "large polarons", "method": {"name": "r²SCAN+rVV10, by Fröhlich's model and Feynman's solution of it, from the band masses, the Born charges and the vibrations at Γ, with the response to a field in r²SCAN", "program": "dft", "known_error": "In our tests on six simple semiconductors and halides, the electrons' coupling lay within 20% of the value that follows from measurements in five (listed by Devreese, arXiv:cond-mat/0004497) and was half of it in CuCl (whose measured phonon we took from memory), and holes, edges of d or f bands and compounds of Pb, Bi or Po weren't tested."}, "notes": ["Spin–orbit coupling is left out. Where an edge is made of the levels of As or Se, other than s levels, it can change that carrier's mass severalfold, and the other values change with the mass.", "Masses are in electron masses, at the polar phonons' energy from each band edge, and α is the Fröhlich coupling. The model leaves out short-range forces, which can trap a carrier whatever its α.", "Here k is in the reciprocal vectors of the cell that is given.", "The remaining notes are on the crystal's structure and ground state.", "The gap in r²SCAN+rVV10 is typically 20 to 30% too narrow, by our tests."], "caution": "Some of these results are doubtful; see the notes after them.", "values": {"electron_frohlich_coupling": 1.51, "electron_polaron_binding_meV": 22, "electron_polaron_mass_m_e": 0.51, "hole_frohlich_coupling": 2.12, "hole_polaron_binding_meV": 32, "hole_polaron_mass_m_e": 1.1, "mean_longitudinal_polar_phonon_meV": 14}, "structure": {"cell": {"a": 12.463, "b": 6.481, "c": 6.125, "beta": 91.24}, "sites": [["Ba", "4c", 0.1818, 0, 0.2499], ["As", "4c", 0.0172, 0.5357, 0.6987], ["Se", "4c", 0.0799, 0.879, 0.7483], ["Se", "4c", 0.1743, 0.5029, 0.2437]], "relaxed_in": "r²SCAN+rVV10", "starting_structure": "a calculated one from the Alexandria database"}, "ground_state": {"method": "r²SCAN+rVV10", "program": "dft", "energy_above_hull_meV_per_atom": 77, "magnetic_order": "none"}, "notes_on_the_results": {"notes": ["ε∞ is 7.03 and ε₀ is 14.3, and 1/ε∞ − 1/ε₀, as a mean over directions, is 0.0728. The longitudinal polar modes that screen most lie between 10 and 31 meV. One mean stands for them only roughly.", "Electrons, at the zone-boundary point k = (0.5, 0.5, 0): the conductivity mass is 0.37, and α uses ⟨√m⟩² = 0.42. Summed over the polar modes, α is 1.51, and with a mean phonon of 14 meV the length √(ħ/2mω) is 24.9 Å. The polaron is bound by 22.4 meV, and its mass is 0.51. With the band's anisotropy, the coupling is taken to add to the polaron's mass as α = 1.71 would in a round band. By direction and band, the masses run from about 0.22 to 1.3 or more, so one mass stands for them only roughly.", "Holes, at Γ: the conductivity mass is 0.65, and α uses ⟨√m⟩² = 0.81. Summed over the polar modes, α is 2.12, and with a mean phonon of 15 meV the length √(ħ/2mω) is 17.9 Å. The polaron is bound by 31.6 meV, and its mass is 1.1. With the band's anisotropy, the coupling is taken to add to the polaron's mass as α = 2.68 would in a round band. By direction and band, the masses run from about 0.32 to 3.7 or more, so one mass stands for them only roughly. Another valley at a point near k = (0.69, 0, 0.34), 0.06 eV further from the gap, is left out.", "With so narrow a calculated gap, ε∞ and a light band's mass can be far off, and the polarons' values with them."]}, "run_times": {"this_property": ["r²SCAN+rVV10 finite-difference Γ-point phonons with their ground state (8 atoms, 72 k-points): 74 s on 16 vCPUs (AMD EPYC).", "r²SCAN DFPT permittivity and Born charges with their ground state (8 atoms, 72 k-points, 8×8×8 k-mesh for the density and further k-points of its own for the field's response): 2.8 min on 16 vCPUs (AMD EPYC).", "r²SCAN+rVV10 single point with band energies, 2 runs (8 atoms, 48 k-points): 9 s (bands at 189 k-points) and 12 s (bands at 105 k-points) on 16 vCPUs.", "r²SCAN+rVV10 single point with band energies, 2 runs (8 atoms, 48 k-points, bands at 47 k-points): 17 to 33 s each on 4 vCPUs (Intel Xeon).", "Together these used 73 vCPU-minutes."]}}